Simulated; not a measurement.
{"subject": "Diffusion of one Ag adatom on Si(100)-(2×1), with one OH and one H on each dimer, and every OH on the same side of the row", "series": ["Adatoms on Si(100)-(2×1), with one OH and one H on each dimer, and every OH on the same side of the row, in which the adatom changes"], "substrate": "The cell has H₂₄O₄Si₅₆ and one adatom, in 10.87 × 10.87 Å at 90°, and is 26.5 Å high. The slab was cut from the bulk crystal, with 7 atomic layers and an H-capped back. The lowest 2 layers and their H are held. The best arrangements from annealing with the learned potential PET-MAD-S were at most 0.01 eV lower in DFT. Its lattice constants are r²SCAN+rVV10's. The clean slab was relaxed in each semilocal method, also from one random shake, which found nothing lower by over 0.02 eV.", "method": {"r²SCAN+rVV10": "Plane-wave PAW in the DFT code, with a cutoff of 570 eV (the middle of a smooth one), 2 × 2 k-points shifted off Γ, Gaussian smearing of 0.01 eV extrapolated to zero, and a dipole correction. Spin is collinear, with a free moment. Each site and saddle is converged to 0.03 eV/Å on DFT's own forces, and each saddle's DFT curvature along its path is negative or nearly zero, unless a doubt says otherwise. Forces had an SCF tolerance of 1e-6 eV an atom, which is looser than the default. Each energy had the default, and the program's search for lower electronic states.", "rev-vdW-DF2": "Converged in the same way in the same cell, with a cutoff of 510 eV. r²SCAN+rVV10's points didn't give its barriers, so it had a search of its own, from those paths.", "PBEsol": "Converged in the same way in the same cell, with a cutoff of 510 eV. r²SCAN+rVV10's points didn't give its barriers, so it had a search of its own, from those paths.", "HSE06+D3(BJ)": "Single points on r²SCAN+rVV10's structures, at 510 eV, with the search for lower electronic states. D3 has its published weights, under which its coefficients can jump along a path, so the barriers are HSE06's without it. Only each route's highest saddle was repeated.", "search": "The learned potential PET-MAD-S v1.6.0, corrected to this case's 598 r²SCAN+rVV10 points, proposed the structures. From 25 unlike places it found 37 sites and traced 204 paths between sites. Exchange with the surface's atoms isn't covered. Every energy here is DFT's, but which sites a saddle joins, and the stability of each point in other directions, rest on that corrected potential. Two uncorrected potentials also relaxed starts on and between the surface's caps. DFT tried 4 proposals of theirs, which gave no site under the lowest until then. Routes that stop at a minimum beneath the surface weren't sought.", "left_out": "The energies have no zero-point or thermal part, and no spin–orbit coupling. The cell is neutral, and the surface has no defects but those named."}, "known_errors": ["Against 87 measured barriers on flat faces, mostly of metals, r²SCAN+rVV10's median error is 26% (0.08 eV), more often too high than too low, which misses our mark of 20%. Between cases that share an adatom or a substrate and differ by over 0.1 eV, it has the right order in 169 of 186 pairs, with a mean error of 47% of the mean difference. The measurements have errors too, and those of different laboratories sometimes differ severalfold. Only 9 of them aren't on metals (Ge(001), Si(001), TiO2(110), graphene), and there the median error is 31% (0.09 eV), or 26% in PBEsol.", "Against 26 measured adsorption energies of metal atoms, nearly all on metals, r²SCAN+rVV10's median error is 26% (0.53 eV; always guessing the measured median gives 15%), and it binds too strongly in 21. That misses our mark of 10%.", "A harder search from other starts, begun on another potential, was made for 19 random cases of this sort (4 slower ones, on the less symmetric faces above all, had not ended, and may do worse). It changed 1 of 18 barriers by over 0.03 eV (+0.12 eV), and 3 more had a value in only one of the searches. Rearranged structures are only met by chance, and it met one over 0.1 eV below the usual search's lowest in 4 of those cases. In one its lowest site was 0.1 eV (3%) lower.", "Thicker or wider slabs of this sort weren't tried with an adatom."], "meanings": "An adsorption energy is from the clean slab and the free atom, and is negative where the atom binds. A barrier for hopping is the highest saddle on the lowest route that was found from the adatom's lowest site to a copy of it, less that site's energy. A structure counts as rearranged, and not as a site, if an atom of the slab has left its place, or if the adatom lies over 2 Å below where it would touch the slab from above (by covalent radii). The capping O isn't counted in that height, so a site may lie between the caps or under them. At a site no such O has come off the slab. Hydrogen isn't counted in that height, and at a site the hydrogens may have turned, and one may have left its atom, by up to 4.2 Å.", "doubts": ["Some of these results are doubtful; see the notes after them."], "energies_eV": {"barrier for hopping, in the easiest direction": {"r²SCAN+rVV10": 0.055, "HSE06": 0.07}, "barrier for hopping, in any other direction": {"r²SCAN+rVV10": 0.726, "PBEsol": 0.798, "HSE06": 0.764}, "adsorption energy": {"r²SCAN+rVV10": -1.214, "rev-vdW-DF2": -0.974, "PBEsol": -1.494, "HSE06+D3(BJ)": -1.049}, "adsorption energy in a structure with a surface bond to H opened": {"r²SCAN+rVV10": -0.467, "rev-vdW-DF2": -0.276, "PBEsol": -0.58}}, "not_found": ["rev-vdW-DF2 has no barrier for hopping in the easiest direction, as its search ended with no route whose site and highest saddle it had both matched to converged ones."], "agreement_between_methods": ["The barrier for hopping spans 0.164 eV among these 3 methods, or 143% of their mean size.", "The adsorption energy spans 0.520 eV among these 4 methods, or 44% of their mean size.", "The adsorption energy in a structure with a surface bond to H opened spans 0.304 eV among these 3 methods, or 69% of their mean size.", "They agree on the sign of each energy that more than one of them gives."], "rates_per_second": {"about": "At 25, 100, 250 and 400 °C, for crossing one copy of that saddle from the site that its barrier counts from, by transition-state theory with no tunnelling or recrossing. Every method takes r²SCAN+rVV10's prefactors, which treat the adatom alone, on a held slab, as a quantum harmonic oscillator. The prefactors haven't been checked against measurements, and an error of 0.1 eV in a barrier changes a rate 49-fold at 25 °C and 5.6-fold at 400 °C.", "hopping, in the easiest direction": {"prefactor": "9.2e11, 9.2e11, 9.2e11, 9.2e11 (from vibrations of 0.9, 2.0 and 2.8 THz at the site, and 2.0 and 2.9 THz across the saddle)", "note": "The barrier is under 3 kT from 25 °C in r²SCAN+rVV10 and HSE06. The motion is then no longer by separate hops, and the rate is only a scale.", "r²SCAN+rVV10": "1.1e11, 1.7e11, 2.7e11, 3.5e11", "PBEsol": "1.8e8, 1.0e9, 7.1e9, 2.1e10", "HSE06": "6.0e10, 1.0e11, 1.9e11, 2.7e11", "fastest_over_slowest": "5.9e2, 1.6e2, 38, 17"}, "hopping, in any other direction": {"prefactor": "9.2e11, 9.2e11, 9.2e11, 9.2e11 (assumed to be that for hopping in the easiest direction, so these rates may be tenfold off or more)", "r²SCAN+rVV10": "4.9e-1, 1.4e2, 9.3e4, 3.4e6", "PBEsol": "3.0e-2, 1.5e1, 1.9e4, 9.7e5", "HSE06": "1.1e-1, 4.4e1, 4.0e4, 1.7e6", "fastest_over_slowest": "16, 9.4, 4.9, 3.5"}}, "routes_in_r²SCAN+rVV10": {"barrier for hopping, in the easiest direction": "The route runs along the dimer rows. On the corrected potential the route has 3 moves, of 1.3, 1.5 and 1.5 Å, and advances by (-2.7, -2.7) Å.", "barrier for hopping, in any other direction": "The route runs across the dimer rows. On the corrected potential the route has 10 moves, of 0.1, 4.1, 4.2, 0.0, 0.2, 0.4, 0.1, 0.3, 0.2 and 0.1 Å, and advances by (-2.7, 8.1) Å. A move of under 0.3 Å is the surface's own rearrangement, such as a dimer's flip. At its highest saddle it is mostly the surface's atoms that move."}, "sites_and_saddles_in_r²SCAN+rVV10": {"lowest site": {"nearest_neighbours_A": "1 Si at 2.61, 1 O at 2.65, 1 H at 2.68, 1 Si at 2.70, 1 Si at 2.92, 1 Si at 3.04, 1 Si at 3.07", "height_over_the_clean_slab's_outermost_atom_A": -1.56, "most_displaced_atom_of_the_slab_but_any_H_that_keeps_its_bond": "O, by 0.16 Å", "adatom's_Bader_charge_e": 0.12, "adatom's_Hirshfeld_moment_muB": 0.28, "cell's_moment_muB": 1.0, "highest_filled_and_lowest_empty_level_at_the_sampled_k_points_from_the_vacuum_eV": {"r²SCAN+rVV10": [-3.69, -3.41], "HSE06+D3(BJ)": [-3.7, -3.23]}, "atoms_around_the_adatom_A": "Ag 0.00 0.00 0.00; Si -1.84 0.87 -1.63; O 2.36 -0.55 1.07; H -0.57 2.42 0.98; Si 0.97 -1.94 -1.61; Si -0.93 2.73 -0.45; Si -0.44 -0.55 -2.96; Si 2.85 -1.03 -0.47; H 2.94 0.11 1.48; H 0.03 -2.95 1.66; H -3.32 -0.40 0.96; O -0.53 -3.49 1.09; Si -3.67 -0.03 -0.45; Si 0.05 -3.78 -0.45; Si 0.87 3.62 -1.68; Si 3.73 0.75 -1.72"}, "saddle of the hop in the easiest direction": {"energy_over_the_lowest_site_eV": 0.055, "nearest_neighbours_A": "1 Si at 2.67, 1 Si at 2.71, 1 H at 2.72, 1 Si at 2.74, 1 O at 2.83, 1 Si at 2.87, 1 Si at 2.89", "height_over_the_clean_slab's_outermost_atom_A": -1.92, "most_displaced_atom_of_the_slab_but_any_H_that_keeps_its_bond": "O, by 0.25 Å", "adatom's_Bader_charge_e": 0.08, "adatom's_Hirshfeld_moment_muB": 0.26, "cell's_moment_muB": 1.0, "highest_filled_and_lowest_empty_level_at_the_sampled_k_points_from_the_vacuum_eV": {"r²SCAN+rVV10": [-3.59, -3.36], "HSE06+D3(BJ)": [-3.61, -3.18]}, "adatom's_rough_share_of_the_motion_along_the_path": 0.95, "atoms_around_the_adatom_A": "Ag 0.00 0.00 0.00; Si -0.50 2.29 -1.29; Si 2.32 -0.58 -1.26; H -2.09 1.09 1.36; Si -2.36 1.40 -0.08; O 0.91 -2.22 1.49; Si 1.45 -2.47 -0.09; Si 0.95 0.87 -2.59; H 1.57 -1.86 2.10; Si -3.23 -0.43 -1.30; Si -0.35 -3.31 -1.34; Si -1.78 -1.84 -2.55; Si -0.43 -0.49 -3.96; H 0.80 3.72 1.31; O 3.67 0.81 1.45; Si 0.43 4.09 -0.10; Si 4.14 0.37 -0.08"}, "saddle of the hop in another direction": {"energy_over_the_lowest_site_eV": 0.726, "nearest_neighbours_A": "1 Si at 2.43, 1 Si at 2.48", "height_over_the_clean_slab's_outermost_atom_A": -0.53, "most_displaced_atom_of_the_slab_but_any_H_that_keeps_its_bond": "O, by 1.17 Å, with its neighbours 1 H at 0.96, 1 Si at 1.66 Å", "adatom's_Bader_charge_e": -0.29, "adatom's_Hirshfeld_moment_muB": 0.37, "cell's_moment_muB": 1.0, "highest_filled_and_lowest_empty_level_at_the_sampled_k_points_from_the_vacuum_eV": {"r²SCAN+rVV10": [-3.99, -3.5], "HSE06+D3(BJ)": [-3.97, -3.3]}, "adatom's_rough_share_of_the_motion_along_the_path": 0.15, "atoms_around_the_adatom_A": "Ag 0.00 0.00 0.00; Si -1.94 0.35 -1.43; Si 0.32 -1.99 -1.45; H 0.94 -2.66 -0.25; H 0.44 2.80 0.66; O -2.90 1.14 -0.33; H 3.24 0.61 -0.08; Si 1.15 2.74 -1.47; Si 2.82 0.98 -1.48; Si -0.67 1.85 -2.70; Si 1.93 -0.84 -2.70; O 0.87 3.41 0.03; H -3.63 0.62 0.03"}, "other site 1": {"energy_over_the_lowest_site_eV": 0.006, "nearest_neighbours_A": "1 Si at 2.72, 1 Si at 2.78, 1 Si at 2.86, 1 Si at 2.87, 1 H at 2.91, 1 Si at 2.91, 1 Si at 2.92, 1 Si at 2.93, 1 Si at 2.94", "height_over_the_clean_slab's_outermost_atom_A": -2.35, "most_displaced_atom_of_the_slab_but_any_H_that_keeps_its_bond": "O, by 0.23 Å", "adatom's_Bader_charge_e": 0.06, "adatom's_Hirshfeld_moment_muB": 0.23, "cell's_moment_muB": 1.0, "highest_filled_and_lowest_empty_level_at_the_sampled_k_points_from_the_vacuum_eV": {"r²SCAN+rVV10": [-3.55, -3.36]}, "atoms_around_the_adatom_A": "Ag 0.00 0.00 0.00; Si -1.91 1.91 0.36; Si 1.94 -1.96 0.37; Si 1.37 1.35 -2.12; Si -1.35 -1.37 -2.12; H -1.62 1.61 1.80; Si -2.79 0.06 -0.86; Si -0.06 2.79 -0.86; Si 2.80 -0.10 -0.85; Si 0.10 -2.81 -0.86; O 1.46 -1.66 1.96; H 2.07 -1.13 2.48; Si 0.01 -0.01 -3.53"}, "other site 2": {"energy_over_the_lowest_site_eV": 0.006, "nearest_neighbours_A": "1 Si at 2.71, 1 Si at 2.79, 1 Si at 2.84, 1 Si at 2.86, 1 Si at 2.89, 1 Si at 2.90, 1 H at 2.92, 1 Si at 2.93, 1 Si at 2.95", "height_over_the_clean_slab's_outermost_atom_A": -2.38, "most_displaced_atom_of_the_slab_but_any_H_that_keeps_its_bond": "O, by 0.34 Å", "adatom's_Bader_charge_e": 0.06, "adatom's_Hirshfeld_moment_muB": 0.22, "cell's_moment_muB": 1.0, "highest_filled_and_lowest_empty_level_at_the_sampled_k_points_from_the_vacuum_eV": {"r²SCAN+rVV10": [-3.54, -3.36]}, "atoms_around_the_adatom_A": "Ag 0.00 0.00 0.00; Si -1.90 1.90 0.39; Si 1.98 -1.94 0.39; Si -1.33 -1.38 -2.10; Si 1.39 1.34 -2.10; Si -2.77 0.06 -0.83; Si -0.04 2.78 -0.83; H -1.60 1.62 1.83; Si 0.11 -2.81 -0.82; Si 2.83 -0.10 -0.85; O 1.69 -1.45 1.97; H 1.21 -2.08 2.52; Si 0.03 -0.01 -3.50"}, "structure with a surface bond to H opened": {"found": "Apart from the search, by a relaxation that began with the atom inside such a bond. Here one Si–H bond has gone from 1.49 to 3.40 Å, with that H 1.67 Å from the adatom. Any other method relaxed this structure. The adatom then moved by 0.6 Å in PBEsol, so the methods' structures may differ.", "nearest_neighbours_A": "1 H at 1.67, 1 Si at 2.43", "height_over_the_clean_slab's_outermost_atom_A": -0.45, "most_displaced_atom_of_the_slab_but_any_H_that_keeps_its_bond": "H, by 1.98 Å, with its neighbours 1 Ag at 1.67 Å", "adatom's_Hirshfeld_moment_muB": 0.24, "atoms_around_the_adatom_A": "Ag 0.00 0.00 0.00; H -0.56 0.22 1.56; Si -1.20 1.43 -1.56; O 1.89 -1.62 -0.11; H 2.56 -1.17 0.41; Si -2.18 -0.30 -2.81; Si 2.44 -2.19 -1.61; Si 0.54 2.40 -2.80; H -3.59 -1.60 -0.18; H -0.26 -4.08 0.53"}}, "in_the_other_searches": {"rev-vdW-DF2": {"lowest site": {"nearest_neighbours_A": "1 Si at 2.64, 1 H at 2.70, 1 Si at 2.71, 1 O at 2.74, 1 Si at 2.95, 2 Si at 3.12", "size_of_the_adatom's_moment_muB": 0.3}}, "PBEsol": {"lowest site": {"nearest_neighbours_A": "1 Si at 2.71, 2 Si at 2.73, 1 Si at 2.77, 1 Si at 2.86, 1 Si at 2.87, 2 Si at 2.88", "size_of_the_adatom's_moment_muB": 0.15}, "saddle of the easiest hop": {"nearest_neighbours_A": "1 Si at 2.56, 1 Si at 2.58, 1 H at 2.95, 1 Si at 2.95", "size_of_the_adatom's_moment_muB": 0.31}}}, "clean_surface": {"band_edges_on_a_Γ_centred_2x2_mesh_from_the_vacuum_eV": {"r²SCAN+rVV10": [-4.86, -3.55], "HSE06+D3(BJ)": [-5.15, -3.41]}, "the_same_at_the_k_points_of_the_adatom's_runs,_which_can_miss_the_edges": {"r²SCAN+rVV10": [-4.92, -3.38], "HSE06+D3(BJ)": [-5.21, -3.23]}}, "free_atom": {"moment_muB": {"r²SCAN+rVV10": 1.0, "rev-vdW-DF2": 1.0, "PBEsol": 1.0, "HSE06+D3(BJ)": 1.0}}, "notes_on_the_results": {"doubts": ["The search's lowest site opens no bond of the surface's caps. A separate start, with the atom inside one of the surface's bonds to H, ended with one Si–H bond open, 0.75 eV higher in r²SCAN+rVV10. That is only a local minimum, and other such structures, which can be far lower, weren't sought.", "The search in r²SCAN+rVV10 and PBEsol ended with a site or path that DFT hadn't converged and that might change a barrier.", "The search in r²SCAN+rVV10, rev-vdW-DF2 and PBEsol stopped at its limit of paths or time, with rival routes untraced, so a barrier may be too high, and the direction that is called the easiest is only the easiest that was found.", "In PBEsol the routes are those of an earlier round of the search. The last round's corrected potential lost one of them, or put its site or top at a point that DFT hadn't converged, within 0.1 eV."]}, "run_times": ["r²SCAN+rVV10 relaxation of a clean slab (84 atoms): 84 s on 16 vCPUs (AMD EPYC).", "search for sites and paths on the learned potential PET-MAD-S v1.6.0 (85 atoms): 685 s on 8 vCPUs (Intel Xeon).", "r²SCAN+rVV10 single points that steer the search in the DFT code, 170 runs (85 atoms): 29 to 385 s each on 16 vCPUs (AMD EPYC, AMD EPYC 9755, Intel Xeon, Intel Xeon 6975P-C, Intel Xeon Platinum 8259CL, Intel Xeon Platinum 8375C, Intel Xeon Platinum 8488C).", "search for sites and paths on the learned potential PET-MAD-S v1.6.0, corrected to the DFT points so far (85 atoms): 966 s on 8 vCPUs (Intel Xeon).", "search for sites and paths on the learned potential PET-MAD-S v1.6.0, corrected to the DFT points so far, 17 runs (85 atoms): 1,207 to 10,305 s each on 16 vCPUs (AMD EPYC, Intel Xeon).", "r²SCAN+rVV10 points that settle a minimum, and its search for lower states, in the DFT code, 12 runs (85 atoms): 156 to 623 s each on 16 vCPUs (AMD EPYC, AMD EPYC 9755, Intel Xeon, Intel Xeon 6975P-C).", "r²SCAN+rVV10 points that settle a saddle, and its search for lower states, in the DFT code, 33 runs (85 atoms): 111 to 877 s each on 16 vCPUs (AMD EPYC, AMD EPYC 9755, Intel Xeon, Intel Xeon 6975P-C).", "search for sites between the caps, on the learned potential PET-MAD-S v1.6.0 (85 atoms): 322 s on 16 vCPUs (AMD EPYC).", "search for sites between the caps, on the learned potential PET-OMat-S v1.0.0 (85 atoms): 239 s on 16 vCPUs (AMD EPYC).", "r²SCAN+rVV10 single points that steer the search in the DFT code, 9 runs (85 atoms): 9 to 19 s each on one H100.", "r²SCAN+rVV10 points that settle a saddle, and its search for lower states, in the DFT code, 6 runs (85 atoms): 42 to 136 s each on one H100.", "r²SCAN+rVV10 single point of a clean slab, with the search for lower states, in the DFT code (84 atoms): 50 s on 16 vCPUs (AMD EPYC).", "r²SCAN+rVV10 states of a free atom in the DFT code (1 atoms): 38 s on 8 vCPUs (AMD EPYC).", "r²SCAN+rVV10 single point of a clean slab, for its band edges, in the DFT code (84 atoms): 11 s on one H200.", "r²SCAN+rVV10 points that settle a minimum, and its search for lower states, in the DFT code, 2 runs (85 atoms): 78 to 117 s each on one H100.", "rev-vdW-DF2 relaxation of a clean slab, 2 runs (84 atoms): 27 to 84 s each on 16 vCPUs (AMD EPYC).", "rev-vdW-DF2 points that settle a minimum, and its search for lower states, in the DFT code, 7 runs (85 atoms): 40 to 86 s each on one H100.", "PBEsol relaxation of a clean slab, 2 runs (84 atoms): 25 to 59 s each on 16 vCPUs (AMD EPYC, Intel Xeon).", "PBEsol points that settle a minimum, and its search for lower states, in the DFT code, 5 runs (85 atoms): 59 to 87 s each on one H100.", "r²SCAN+rVV10 single points for the adatom's vibrations in the DFT code, 2 runs (85 atoms): 25 to 40 s each on one H100.", "rev-vdW-DF2 single point of a clean slab, with the search for lower states, in the DFT code (84 atoms): 55 s on 16 vCPUs (AMD EPYC).", "rev-vdW-DF2 states of a free atom in the DFT code (1 atoms): 23 s on 8 vCPUs (AMD EPYC).", "rev-vdW-DF2 points that settle a saddle, and its search for lower states, in the DFT code, 25 runs (85 atoms): 25 to 128 s each on one H100.", "search for sites and paths on the learned potential PET-OMat-S v1.0.0, corrected to the DFT points so far, 5 runs (85 atoms): 6,402 to 13,182 s each on 16 vCPUs (AMD EPYC, Intel Xeon).", "rev-vdW-DF2 single points that steer the search in the DFT code, 50 runs (85 atoms): 10 to 25 s each on one H100.", "PBEsol single point of a clean slab, with the search for lower states, in the DFT code (84 atoms): 62 s on 16 vCPUs (AMD EPYC).", "PBEsol states of a free atom in the DFT code (1 atoms): 12 s on 8 vCPUs (AMD EPYC).", "PBEsol points that settle a saddle, and its search for lower states, in the DFT code, 27 runs (85 atoms): 26 to 121 s each on one H100.", "search for sites and paths on the learned potential PET-OMAD-S v1.0.0, corrected to the DFT points so far, 8 runs (85 atoms): 3,803 to 8,361 s each on 16 vCPUs (AMD EPYC, Intel Xeon).", "PBEsol single points that steer the search in the DFT code, 90 runs (85 atoms): 9 to 36 s each on one H100.", "HSE06+D3(BJ) single point of a clean slab, with the search for lower states, in the DFT code (84 atoms): 31 s on one H100.", "HSE06+D3(BJ) states of a free atom in the DFT code (1 atoms): 24 s on 8 vCPUs (AMD EPYC).", "HSE06+D3(BJ) single point of a clean slab, for its band edges, in the DFT code (84 atoms): 13 s on one H100.", "HSE06+D3(BJ) single points, with the search for lower states, in the DFT code (85 atoms): 79 s on one H100."]}